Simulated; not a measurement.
{"formula": "TiV3C2As2", "space_group": "P3m1", "property": "electric field gradients and quadrupole couplings", "method": {"name": "r²SCAN", "program": "dft", "known_error": "In our tests on 74 crystals, 83 quadrupole couplings of various elements lay typically 10% from the measured ones, and within 25% four times in five, though small ones can be far off."}, "notes": ["The gradients are for atoms at rest. Vzz is the tensor's principal value of largest size. A coupling is the size of eQVzz/h, for the isotope's tabulated quadrupole moment Q (Stone, IAEA, INDC(NDS)-0833, 2021). A site's number counts its element's sites in the structure's order."], "structure": {"cell": {"a": 3.132, "c": 11.401}, "sites": [["Ti", "1a", 0, 0, 0], ["V", "1a", 0, 0, 0.3201], ["V", "1b", "1/3", "2/3", 0.5006], ["V", "1b", "1/3", "2/3", 0.8108], ["C", "1c", "2/3", "1/3", 0.4109], ["C", "1c", "2/3", "1/3", 0.9013], ["As", "1a", 0, 0, 0.6559], ["As", "1b", "1/3", "2/3", 0.1673]], "relaxed_in": "r²SCAN", "starting_structure": "a calculated one, made by putting other elements into a structure from the Materials Project or the Crystallography Open Database and relaxing it with the learned potential PET-OMat"}, "values": {"sites": {"Ti": {"Vzz_1e21_V_per_m2": 1.44, "asymmetry": 0.0, "isotope": "49Ti", "quadrupole_coupling_size_MHz": 8.6, "highest_NQR_line_MHz": 1.84}, "V1": {"Vzz_1e21_V_per_m2": 0.3, "asymmetry": 0.0, "isotope": "51V", "quadrupole_coupling_size_MHz": 0.38, "highest_NQR_line_MHz": 0.081}, "V2": {"Vzz_1e21_V_per_m2": 1.3, "asymmetry": 0.0, "isotope": "51V", "quadrupole_coupling_size_MHz": 1.63, "highest_NQR_line_MHz": 0.35}, "V3": {"Vzz_1e21_V_per_m2": 0.26, "asymmetry": 0.0, "isotope": "51V", "quadrupole_coupling_size_MHz": 0.328, "highest_NQR_line_MHz": 0.07}, "C1": {"Vzz_1e21_V_per_m2": 0.32, "asymmetry": 0.0}, "C2": {"Vzz_1e21_V_per_m2": 0.16, "asymmetry": 0.0}, "As1": {"Vzz_1e21_V_per_m2": -9.98, "asymmetry": 0.0, "Vzz_axis": "along c", "isotope": "75As", "quadrupole_coupling_size_MHz": 75.1, "highest_NQR_line_MHz": 37.5}, "As2": {"Vzz_1e21_V_per_m2": -10.2, "asymmetry": 0.0, "Vzz_axis": "along c", "isotope": "75As", "quadrupole_coupling_size_MHz": 76.7, "highest_NQR_line_MHz": 38.3}}}, "ground_state": {"method": "r²SCAN", "program": "dft", "energy_above_hull_meV_per_atom": 0, "magnetic_order": "none"}, "notes_on_the_results": {"notes": ["By Löwdin's projections, As1's p orbital along the axis of Vzz holds 1.34 electrons, and the two across it 1.19 each on average; As2's p orbital along the axis of Vzz holds 1.35 electrons, and the two across it 1.19 each on average. These counts move charge from anions to cations, so they compare only between sites with like neighbours, and to about 0.03 electron. In our tests an imbalance of under 0.2 electron followed the gradient poorly.", "At Ti, V1, V2, V3, C1 and C2, a coarser mesh of k-points may change the gradient by up to a quarter, or by 0.04 × 10²¹ V/m² where it is small."]}, "run_times": {"this_property": ["r²SCAN single point with electric field gradients, 2 runs (8 atoms): 28 s (2,178 k-points) and 29 s (5,408 k-points) on 16 vCPUs (AMD EPYC).", "r²SCAN single point (8 atoms, 1,215 k-points): 32 s on 4 vCPUs (AMD EPYC).", "Together these used 17 vCPU-minutes."]}}